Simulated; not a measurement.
{"material": "amorphous Hf₉₂Si₈ oxide", "nominal_atomic_percent": {"Hf": 30.67, "O": 66.67, "Si": 2.67}, "how_its_cells_were_made": "The learned potential PET-MAD-S 1.6 cooled 6 melts of about 100 atoms (starting temperature 4100 to 4500 K) at 90 to 99 K/ps, with its pressure corrected to DFT's, to 45% of their starting temperature, and then to 300 K in a few ps. VASP, in r²SCAN+rVV10 without spin, then relaxed each glass's atoms and volume at 0 K. Springs kept the hot anions from pairing. So fast a quench leaves more disorder than a real glass has, and the composition may really crystallise or unmix.", "cell": "Number 6 of 6. One cell's values scatter about the glass's.", "atoms_in_the_cell": {"Hf": 30, "O": 66, "Si": 3}, "structure": {"method": "A learned potential's quench, last relaxed in r²SCAN+rVV10 by our DFT code.", "cubic_cell_side_angstrom": 10.769, "positions_angstrom": {"Hf": [[7.92, 10.62, 10.41], [0.73, 2.94, 8.19], [9.3, 5.3, 8.52], [8.12, 8.39, 2.81], [6.18, 5.51, 8.27], [2.55, 9.4, 5.19], [4.93, 8.39, 3.06], [2.64, 0.39, 2.06], [7.47, 3.13, 10.64], [0.03, 3.1, 1.89], [4.0, 5.9, 5.13], [5.16, 3.23, 2.7], [2.56, 8.47, 10.47], [5.91, 0.03, 5.35], [10.04, 8.22, 10.27], [0.9, 0.44, 10.14], [1.16, 5.31, 10.36], [2.72, 6.0, 2.31], [5.76, 8.0, 10.56], [7.92, 1.45, 2.42], [7.97, 8.37, 7.74], [4.85, 1.02, 10.4], [1.15, 7.14, 7.36], [0.3, 1.2, 4.74], [0.6, 8.62, 2.62], [1.19, 4.22, 5.31], [4.68, 8.39, 7.3], [6.47, 3.11, 5.62], [8.85, 1.33, 7.57], [3.37, 1.41, 7.08]], "O": [[5.92, 9.99, 10.42], [0.58, 8.57, 5.75], [6.25, 7.63, 8.58], [4.15, 10.24, 6.3], [2.64, 8.43, 7.05], [7.35, 1.28, 6.14], [0.55, 5.09, 8.0], [9.26, 3.36, 8.03], [5.11, 4.2, 4.51], [8.68, 8.34, 5.9], [2.58, 4.9, 3.93], [4.74, 1.02, 8.5], [6.51, 7.88, 1.72], [4.09, 1.77, 1.77], [9.76, 8.02, 1.55], [4.27, 8.01, 5.1], [9.97, 7.58, 8.2], [3.84, 10.09, 3.45], [1.38, 4.62, 1.53], [1.46, 9.62, 1.19], [4.15, 4.63, 1.45], [5.17, 5.87, 10.12], [2.14, 1.58, 8.85], [7.89, 6.15, 7.41], [7.64, 4.88, 9.69], [1.02, 9.31, 9.44], [2.1, 7.68, 3.51], [2.17, 5.93, 6.1], [9.68, 1.56, 3.32], [6.86, 3.53, 1.84], [0.3, 3.49, 10.16], [8.43, 10.23, 8.34], [4.8, 1.8, 5.7], [5.3, 3.22, 10.29], [7.96, 4.18, 4.87], [9.82, 0.01, 5.94], [9.05, 2.42, 0.92], [2.95, 4.45, 9.85], [9.89, 10.32, 10.69], [4.05, 8.07, 1.14], [1.54, 7.07, 0.93], [9.78, 9.24, 3.81], [4.53, 6.43, 3.23], [10.04, 6.12, 10.28], [2.34, 3.21, 6.76], [6.35, 1.71, 3.71], [7.72, 1.63, 9.27], [10.32, 5.38, 5.17], [1.3, 10.4, 3.61], [1.9, 6.94, 9.22], [1.17, 2.76, 3.75], [1.14, 1.46, 1.2], [8.05, 8.42, 10.11], [6.67, 1.31, 0.67], [1.92, 0.47, 5.91], [8.39, 6.6, 3.67], [3.18, 10.71, 0.08], [8.05, 10.32, 1.82], [10.53, 1.15, 8.62], [4.13, 8.52, 9.28], [6.07, 3.79, 7.38], [9.68, 4.42, 2.85], [6.4, 9.36, 6.73], [4.83, 6.31, 6.94], [10.73, 2.59, 6.16], [6.54, 9.37, 3.93]], "Si": [[4.35, 4.52, 10.59], [9.04, 5.18, 4.14], [9.89, 9.22, 5.45]]}}, "density": {"method": "The volume that VASP's r²SCAN+rVV10 gave after the learned potential's quench.", "known_error": "It was 4% from the measured density (root mean square) in 45 oxide glasses and dense films.", "g_per_cm3": 8.64}, "thermal_conductivity": {"method": "Calculated by the harmonic theory of Allen and Feldman, in r²SCAN+rVV10 without spin, by our plane-wave PAW DFT code. That relaxed the cell's atoms again at its volume, to 0.003 eV/Å, and found its force constants by perturbation theory, at 500 eV and Γ. They were interpolated to 4×4×4 wavevectors, with the long-ranged forces of the Born charges. A mode's diffusivity sums its couplings to the others by the heat flux, and we gave that sum's delta function a Gaussian's standard deviation of 1.2 meV, which is four spacings of the lower half of the modes. The modes have Bose–Einstein statistics, and the structure is frozen at every temperature. Anharmonicity, the long free paths of sound waves, any electrons' heat and a film's interfaces are left out.", "known_error": "It usually reads low, and it failed its check on films. For about 55 bulk oxide glasses at room temperature, it gave a median 0.8 of the measured value, and 0.65 to 1.1 for eight in ten. About a quarter of those were measured as diffusivities, which we multiplied by our own heat capacities. For 19 oxide and nitride films the median was 0.8 too, but that range was 0.5 to 1.6, and it predicted the changes between one laboratory's films no better than assuming none. In–Zn and In–Ga–Zn oxides read 0.45 to 0.75, and no oxide of Hf or Zr could be checked. Other temperatures are nearly unchecked, and the cold values can be much lower still, as Si₃N₄'s was at 100 K.", "at_300_k_w_per_m_k": 0.778, "along_x_y_and_z_at_300_k_w_per_m_k": [0.807, 0.732, 0.795], "by_temperature_w_per_m_k": {"100 K": 0.384, "150 K": 0.527, "200 K": 0.637, "250 K": 0.719, "300 K": 0.778, "400 K": 0.853, "500 K": 0.895, "600 K": 0.921}}, "dielectric_response": {"method": "Perturbation theory in r²SCAN+rVV10 by our DFT code, on a shifted 2×2×2 mesh, with the ions' part from the harmonic modes at Γ. One soft mode can dominate that part in a cell.", "known_error": "These weren't themselves checked against measurements. In 356 oxide cells both constants were a median 2% above those of a method in VASP, whose static constant erred by about 25% against measured oxides. That one was 1.6 to 1.8 times too high for five of nine films with much La or Zr, and only 0.4 to 0.6 of the four highest measured constants, those of Nb₂O₅, SrTa₂O₆, LaLuO₃ and a bismuth borate.", "electronic_dielectric_constant": 4.09, "static_dielectric_constant": 17.2, "mean_born_charges_e": {"Hf": 4.93, "O": -2.41, "Si": 3.71}}, "run_times": ["r²SCAN+rVV10 relaxation, perturbation theory with a field and Allen–Feldman sums in our DFT code (99 atoms): 894 s on 16 vCPUs (AMD EPYC)."]}